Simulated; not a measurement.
{"material": "Pm-3m LaSn₃(111) on P-6m2 ZrTe(11-20)", "family": "joints between two conductors", "design": {"substrate": "ZrTe", "film": "LaSn3", "fit": 1}, "method": "One abrupt interface between two stoichiometric slabs in vacuum, at 0 K, with the film strained to the substrate. Indices are on the axes of each space group's standard setting. Each crystal was relaxed beforehand in r²SCAN+rVV10 in VASP. The learned potential PET-MAD ranked its faces and endings, and with D3 chose the arrangement, and but for magnetic metals and some other magnets set the film's thinning and inner displacements and each slab's far face, which DFT holds as they are. r²SCAN+rVV10 in our DFT code (PAW, 480 eV, dipole correction) relaxed up to 6 Å on each side of the interface, and the same atoms of each slab alone, for up to three pairs of endings. The values are those of the pair with the highest work of separation less the cost of its two cuts, which is the potential's less what the bare slabs gain in DFT.", "check_against_measurements": {"summary": "The works were compared with published values for 30 pairs. The 6 pairs of solid elements, whose values rest on estimated surface energies, were 0.27 J/m² off (root mean square), but the 24 of a metal on a carbide, nitride or boride, mostly measured as liquid drops and then raised by 28% (the median by which the solid metals' calculated surface energies exceed their liquids' measured surface tensions), were 1.3 J/m² too high on average, and their differences hardly beat predicting none (1.15 against 1.26 J/m²). The work functions of 41 faces, nearly all of elements, were 0.31 eV off, and 0.11 eV too low on average. Works between other compounds, and the distance, are unchecked. About a fifth of the library was added after this comparison: most of its magnets, ordered alloys and semimetals, every crystal of over 24 atoms, and those with Pr, Nd or a noble gas.", "properties": {"work of separation": {"bar": "missed, with an error in a change of 1.18 J/m², against a bar of 0.45 and 1.44 for predicting no change", "least_change_taken_as_resolved": "1.45 J/m²"}, "contact potential": {"bar": "missed, with an error in a change of 0.41 eV, against a bar of 0.30 and 0.82 for predicting no change", "least_change_taken_as_resolved": "0.45 eV"}}}, "warnings": ["Nothing tests how far the two crystals would react in time, or whether this interface could be grown. Other faces, endings or oxygen contents can give very different values."], "substrate": {"formula": "ZrTe", "space_group": "P-6m2", "lattice_lengths_A": [3.785, 3.785, 3.873], "face": "(11-20)", "cells_in_the_ending": 1, "outer_planes_before_relaxing": "ZrTe, ZrTe at 1.9 Å", "on_the_relaxed_bare_face": "each element's outermost atom lies at a depth of 0.0 Å for Te and 0.9 Å for Zr", "bare_work_function_eV": 3.69}, "film": {"formula": "LaSn3", "space_group": "Pm-3m", "lattice_lengths_A": [4.781, 4.781, 4.781], "face": "(111)", "cells_in_the_ending": 1, "outer_planes_before_relaxing": "LaSn₃, LaSn₃ at 2.8 Å", "on_the_relaxed_bare_face": "each element's outermost atom lies at a depth of 0.0 Å for Sn and 0.2 Å for La", "note": "The lattice lengths are the unstrained crystal's, and the bare levels the strained film's.", "bare_work_function_eV": 3.78}, "fit": "2 cells of LaSn₃(111) on 3 of ZrTe(11-20), with [10-1] along [1-100], in 76.2 Å² and 82 atoms; the film is strained by −0.8% and −3.0% in the plane and +1.7% along its normal", "values": {"work_of_separation_J_per_m2": 1.23, "shortest_distance_across_A": 2.9, "contact_potential_eV": 0.1}, "standard_errors": {}, "definitions": {"work_of_separation_J_per_m2": "The energy to part the interface into two relaxed slabs, with the film still strained.", "shortest_distance_across_A": "The shortest distance between an atom of the substrate and one of the film.", "contact_potential_eV": "The film's work function less the substrate's, on the bare faces that join."}, "search": ["the learned potential PET-MAD, with D3's dispersion, relaxed 32 placings, and has a work of separation of 1.39 J/m² for this one", "ZrTe ends, before relaxing and in one cell of its face, in ZrTe, ZrTe at 1.9 Å", "LaSn₃ ends, before relaxing and in one cell of its face, in LaSn₃, LaSn₃ at 2.8 Å"], "other_endings": [], "bonding": "shortest distance across 2.90 Å (Sn–Zr, the film's atom first); contacts within 1.17 times their covalent radii and 0.7 Å of both atoms' shortest: Sn–Zr 6.6 per nm² at 2.90–3.33 Å, Sn–Te 2.6 per nm² at 3.06–3.17 Å, La–Te 3.9 per nm² at 3.29–3.70 Å, La–Zr 1.3 per nm² at 3.60 Å", "structure": {"cell_A": [[0.0, 6.556, 0.0], [-11.62, 0.0, 0.0], [0.0, 0.0, 40.32]], "symbols": "Zr Te Zr Te Zr Te Zr Te Zr Te Zr Te Zr Te Zr Te Zr Te Zr Te Zr Te Zr Te Zr Te Zr Te Zr Te Zr Te Zr Te Zr Te Zr Te Zr Te Zr Te La Sn Sn Sn La Sn Sn Sn La Sn Sn Sn La Sn Sn Sn La Sn Sn Sn La Sn Sn Sn La Sn Sn Sn La Sn Sn Sn La Sn Sn Sn La Sn Sn Sn", "substrate_atoms": 42, "positions_from_the_learned_potential_A": [[-7.75, 6.01, 8.28], [-5.81, 4.06, 7.38], [-7.75, 3.3, 9.6], [-5.81, 1.07, 9.63], [-7.75, 6.51, 11.54], [-5.81, 4.34, 11.52], [-7.75, 3.28, 13.43], [-5.81, 1.09, 13.43], [-7.74, 0.01, 15.33], [-5.83, 4.37, 15.32], [-7.74, 3.27, 17.21], [-5.84, 1.04, 17.32], [-7.81, 6.39, 19.15], [-5.77, 4.28, 19.22], [-3.88, 6.01, 8.28], [-1.94, 4.06, 7.38], [-3.87, 3.3, 9.6], [-1.94, 1.07, 9.63], [-3.87, 6.51, 11.54], [-1.94, 4.34, 11.52], [-3.87, 3.28, 13.43], [-1.94, 1.09, 13.43], [-3.9, 6.55, 15.31], [-1.95, 4.38, 15.29], [-3.88, 3.27, 17.16], [-1.95, 1.08, 17.15], [-3.74, 6.39, 18.96], [-1.89, 4.14, 19.1], [-0.0, 6.01, 8.28], [-9.68, 4.06, 7.38], [-11.62, 3.3, 9.6], [-9.68, 1.07, 9.63], [-11.62, 6.51, 11.54], [-9.68, 4.34, 11.52], [0.0, 3.28, 13.43], [-9.68, 1.09, 13.43], [-11.6, 6.54, 15.3], [-9.66, 4.37, 15.3], [-11.61, 3.24, 17.09], [-9.67, 1.04, 17.28], [-0.12, 6.41, 18.98], [-9.76, 4.23, 19.1], [-7.25, 3.13, 32.73], [-10.11, 1.42, 32.93], [-7.46, 6.41, 32.93], [-10.12, 4.84, 32.94], [-11.19, 3.14, 30.04], [-8.3, 4.82, 30.15], [-11.06, 6.42, 30.16], [-8.29, 1.46, 30.14], [-9.25, 6.42, 27.35], [-6.35, 1.5, 27.35], [-9.25, 3.14, 27.35], [-6.35, 4.78, 27.35], [-7.35, 3.12, 24.54], [-10.22, 1.49, 24.53], [-7.38, 6.42, 24.6], [-10.26, 4.76, 24.6], [-11.3, 3.19, 21.81], [-8.29, 4.89, 21.94], [-10.89, 6.51, 21.78], [-8.17, 1.65, 21.46], [-1.44, 6.41, 32.73], [-4.3, 4.7, 32.93], [-1.65, 3.13, 32.93], [-4.31, 1.56, 32.94], [-5.38, 6.42, 30.04], [-2.49, 1.54, 30.15], [-5.25, 3.14, 30.16], [-2.48, 4.74, 30.14], [-3.44, 3.14, 27.35], [-0.54, 4.78, 27.35], [-3.44, 6.42, 27.35], [-0.54, 1.5, 27.35], [-1.5, 6.47, 24.58], [-4.42, 4.78, 24.72], [-1.48, 3.15, 24.67], [-4.4, 1.51, 24.66], [-5.4, 6.28, 22.06], [-2.27, 1.02, 21.23], [-5.08, 2.9, 21.9], [-2.64, 4.62, 22.03]], "relaxed_positions_A": [[-7.75, 6.01, 8.28], [-5.81, 4.06, 7.38], [-7.75, 3.3, 9.6], [-5.81, 1.07, 9.63], [-7.75, 6.51, 11.54], [-5.81, 4.34, 11.52], [-7.75, 3.28, 13.43], [-5.81, 1.09, 13.43], [-7.75, 0.01, 15.34], [-5.84, 4.37, 15.33], [-7.76, 3.29, 17.25], [-5.85, 1.07, 17.33], [-7.85, 6.41, 19.17], [-5.78, 4.34, 19.24], [-3.88, 6.01, 8.28], [-1.94, 4.06, 7.38], [-3.87, 3.3, 9.6], [-1.94, 1.07, 9.63], [-3.87, 6.51, 11.54], [-1.94, 4.34, 11.52], [-3.87, 3.28, 13.43], [-1.94, 1.09, 13.43], [-3.9, 6.56, 15.32], [-1.95, 4.39, 15.3], [-3.89, 3.3, 17.2], [-1.94, 1.12, 17.14], [-3.74, 6.43, 18.92], [-1.89, 4.2, 19.11], [-0.0, 6.01, 8.28], [-9.68, 4.06, 7.38], [-11.62, 3.3, 9.6], [-9.68, 1.07, 9.63], [-11.62, 6.51, 11.54], [-9.68, 4.34, 11.52], [0.0, 3.28, 13.43], [-9.68, 1.09, 13.43], [-11.61, 6.55, 15.3], [-9.66, 4.37, 15.31], [-11.62, 3.26, 17.13], [-9.69, 1.06, 17.27], [-0.14, 6.48, 18.99], [-9.8, 4.27, 19.11], [-7.22, 3.06, 32.84], [-10.09, 1.35, 33.04], [-7.44, 6.34, 33.04], [-10.1, 4.76, 33.05], [-11.16, 3.06, 30.15], [-8.27, 4.75, 30.26], [-11.04, 6.34, 30.27], [-8.27, 1.39, 30.25], [-9.23, 6.35, 27.46], [-6.32, 1.43, 27.46], [-9.23, 3.07, 27.46], [-6.32, 4.71, 27.46], [-7.3, 3.07, 24.61], [-10.18, 1.38, 24.52], [-7.37, 6.37, 24.67], [-10.22, 4.66, 24.71], [-11.25, 3.23, 21.87], [-8.26, 4.92, 21.96], [-10.72, 6.58, 21.73], [-7.94, 1.76, 21.36], [-1.41, 6.34, 32.84], [-4.28, 4.63, 33.04], [-1.62, 3.06, 33.04], [-4.29, 1.49, 33.05], [-5.35, 6.34, 30.15], [-2.46, 1.47, 30.26], [-5.23, 3.07, 30.27], [-2.46, 4.67, 30.25], [-3.42, 3.07, 27.46], [-0.51, 4.71, 27.46], [-3.42, 6.35, 27.46], [-0.51, 1.43, 27.46], [-1.47, 6.36, 24.69], [-4.37, 4.69, 24.78], [-1.45, 3.05, 24.75], [-4.36, 1.45, 24.74], [-5.35, 6.22, 22.14], [-2.28, 1.09, 21.26], [-4.93, 2.82, 21.89], [-2.56, 4.62, 22.07]], "largest_force_eV_per_A": 0.036}, "run_times": ["structure search with the learned potential PET-MAD and D3 (82 atoms): 74 s on 16 vCPUs (AMD EPYC).", "r²SCAN+rVV10 relaxation of a slab in our DFT code, 3 runs (40 to 82 atoms): 43 to 484 s each on 16 vCPUs (AMD EPYC, Intel Xeon).", "r²SCAN+rVV10 single point of a slab in our DFT code, 3 runs (40 to 82 atoms): 66 to 185 s each on 16 vCPUs (AMD EPYC)."]}